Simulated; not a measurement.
{"formula": "Cs3WF8", "space_group": "I-42m", "property": "Bader charges", "method": {"name": "r²SCAN+U (U = 3 eV on W), with Bader's analysis of the density", "program": "our DFT code", "known_error": "In our tests on over 100 crystals, our DFT code's and VASP's mean charges of an element differed by 0.01 e in the median, and by about 0.3 e at most, in perchlorates, where our DFT code's match a calculation with all the electrons."}, "notes": ["A Bader charge is not an oxidation state: in a salt it's usually smaller, and in an alloy it also counts how the atoms share the space.", "Our own script averages the atoms' charges, and gives any maximum of the density on a bond between two like atoms of a non-metal or metalloid to those atoms.", "The values leave out spin–orbit coupling.", "The remaining notes are on the crystal's structure and ground state.", "The gap in r²SCAN+U may be too narrow, but a U on Mo or W can also open a gap in a crystal that is really a metal.", "The magnetic orders were compared without spin–orbit coupling, which is strong on W, and can change which is lowest.", "r²SCAN+U can choose the wrong magnetic order, or give one to a crystal that really has none.", "A U can give moments to a compound with one d electron that really has none, as it does the metal SrVO₃, and VO₂, whose ions really pair."], "caution": "The crystal's structure or ground state is in some doubt; see the notes after the results.", "structure": {"cell": {"a": 7.121, "c": 9.104}, "sites": [["Cs", "2a", 0, 0, 0], ["Cs", "4d", 0, 0.5, 0.25], ["W", "2b", 0, 0, 0.5], ["F", "8i", 0.1161, 0.1161, 0.3225], ["F", "8i", 0.1923, 0.1923, 0.5659]], "relaxed_in": "r²SCAN+U (U = 3 eV on W)", "starting_structure": "a calculated one from the Alexandria database"}, "values": {"mean_charges_e": {"Cs": 0.93, "W": 3.17, "F": -0.75}, "mean_basin_volumes_Å3": {"Cs": 35.9, "W": 8.9, "F": 14.3}}, "ground_state": {"method": "r²SCAN+U", "program": "our DFT code", "energy_above_hull_meV_per_atom": 0, "magnetic_order": "ferromagnetic", "kind_of_order_is_decided_in_this_method": false}, "notes_on_the_results": {"notes": ["The remaining notes are on the crystal's structure and ground state.", "The magnetic order is undecided, since the lowest states are too close to rank with confidence.", "The gap depends on the order: in r²SCAN+U and on the same k-points, another state, with opposed spins and no net moment, has a gap that is 0.11 eV wider."]}, "run_times": {"this_property": ["Our DFT code, r²SCAN+U single point with Bader charges (12 atoms, 192 k-points, spin-polarised): 45 s on 4 vCPUs (AMD EPYC)."]}}